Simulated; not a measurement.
{"formula": "Hf3Mn2Ru", "space_group": "Cmmm", "property": "plasma frequency and Fermi velocity", "method": {"name": "r²SCAN", "program": "The DFT code and BoltzTraP2 26.3.1", "known_error": "In our tests on 28 metals, its plasma frequencies missed the measured ones by 13% in the median and were mostly too high, most of all in the magnets Fe and FeSn, at 1.7 and 2.6 times the measured."}, "notes": ["BoltzTraP2 interpolated the bands from 1204 irreducible k-points. The sums over the Fermi surface are at 300 K, without spin–orbit coupling. The plasma frequency is Drude's, unscreened. All electrons are taken to have one mean free path λ, which isn't calculated. Correlations that make electrons heavier are left out.", "These are the figures of the magnetic order that is given, and can change much with that order.", "The remaining notes are on the crystal's structure and ground state.", "r²SCAN can give a metal moments that are too large, or that the real one lacks, and can choose the wrong order."], "structure": {"cell": {"a": 6.462, "b": 19.122, "c": 3.214}, "sites": [["Hf", "4g", 0.2318, 0, 0], ["Hf", "8p", 0.2435, 0.1655, 0], ["Mn", "4j", 0, 0.0847, 0.5], ["Mn", "4j", 0, 0.4236, 0.5], ["Ru", "4j", 0, 0.2516, 0.5]], "relaxed_in": "r²SCAN", "starting_structure": "a calculated one from the Alexandria database"}, "values": {"plasma_frequency_eV": 3.29, "rms_fermi_velocity_1e5_m_per_s": 3.65, "resistivity_times_mean_free_path_1e-16_ohm_m2": 18.0, "lowest_plasma_frequency_eV": 2.79, "highest_plasma_frequency_eV": 3.66, "resistivity_times_mean_free_path_along_best_axis_1e-16_ohm_m2": 14.0, "resistivity_times_mean_free_path_along_worst_axis_1e-16_ohm_m2": 25.9, "spin_polarisation_of_current_percent": -20}, "ground_state": {"method": "r²SCAN", "program": "dft", "energy_above_hull_meV_per_atom": 88, "magnetic_order": "ferromagnetic"}, "notes_on_the_results": {"notes": ["The plasma frequency is 3.66 eV along c, 3.36 along a and 2.79 along b, with a root mean square of 3.29.", "The resistivity times λ is 14.0 × 10⁻¹⁶ Ω m² along c, 17.7 along a and 25.9 along b, with a harmonic mean of 18.0.", "The mean plasma frequency is 2.08 eV for the majority spin and 2.55 eV for the minority spin, which add in squares. In these sums the two spins have 0.13 and 0.38 states per eV and atom, with root-mean-square velocities of 4.54 and 3.28 × 10⁵ m/s. With one relaxation time, the current's spin polarisation is 20%, in favour of the minority spin.", "The remaining notes are on the crystal's structure and ground state.", "The crystal's relaxation began in space group P4/mmm with 6 atoms in the primitive cell, and didn't keep that symmetry."]}, "run_times": {"this_property": ["r²SCAN single point with band energies, 9 runs (12 atoms, 432 k-points, spin-polarised): from 41 s (bands at 79 k-points) to 93 s (bands at 401 k-points) on 16 vCPUs (AMD EPYC), summing to 10 min.", "BoltzTraP2, band interpolation and Boltzmann transport, 4 runs (12 atoms, 19 bands): from 6 s (79 irreducible k-points) to 14 s (1,204 irreducible k-points) on 4 vCPUs (AMD EPYC), summing to 33 s.", "Together these used 2.7 vCPU-hours."]}}